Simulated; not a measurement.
{"formula": "La6MoO12", "space_group": "R-3", "property": "effective masses", "method": {"name": "r²SCAN without spin–orbit coupling or phonons, as the bare bands' conductivity masses, averaged over each edge's carriers at 300 K", "program": "The DFT code and BoltzTraP2 26.3.1"}, "notes": ["A carrier's mass is the harmonic mean over directions.", "The distance to the next band is the least at one k-point, among the states within 0.1 eV of the edge.", "Coordinates of k are in the reciprocal axes of the conventional cell.", "The remaining notes are on the crystal's structure and ground state.", "The gap in r²SCAN is typically 20 to 30% too narrow, by our tests."], "caution": "Some of these results are doubtful; see the notes after them.", "values": {"electron_mass_mₑ": 15, "electron_masses_by_direction_mₑ": {"in the ab plane": 20, "along c": 10}, "electron_density_of_states_mass_mₑ": 16, "effective_density_of_conduction_states_at_300_K_per_cm3": 1.6e+21, "conduction_bottom_at": "zone-boundary point k = (0.5, 0.5, 0)", "distance_to_the_next_conduction_band_eV": 0.03, "hole_mass_mₑ": 5.5, "hole_masses_by_direction_mₑ": {"in the ab plane": 4.5, "along c": 10}, "hole_density_of_states_mass_mₑ": 15, "effective_density_of_valence_states_at_300_K_per_cm3": 1.4e+21, "valence_top_at": "near k = (0.5, −0.42, 0.07)", "distance_to_the_next_valence_band_eV": 0.0}, "structure": {"cell": {"a": 10.295, "c": 9.936}, "sites": [["La", "18f", 0.0481, 0.2565, 0.6487], ["Mo", "3a", 0, 0, 0], ["O", "18f", 0.0374, 0.2276, 0.4045], ["O", "18f", 0.0404, 0.1754, 0.8939]], "relaxed_in": "r²SCAN", "starting_structure": "a calculated one from the Alexandria database"}, "ground_state": {"method": "r²SCAN", "program": "dft", "energy_above_hull_meV_per_atom": 8, "magnetic_order": "none"}, "notes_on_the_results": {"on_the_method": {"known_error": "We have no test on bands as narrow as its electrons' and holes', whose masses depend strongly on the functional, and whose real carriers often hop as small polarons."}}, "run_times": {"this_property": ["r²SCAN single point with band energies, 5 runs (19 atoms, 54 k-points): from 7 s (bands at 32 k-points) to 27 s (bands at 320 k-points) on 16 vCPUs (AMD EPYC), summing to 91 s.", "r²SCAN single point with band energies, 2 runs (19 atoms, 54 k-points): 10 s (bands at 1 k-point) and 20 s (bands at 14 k-points) on 4 vCPUs.", "BoltzTraP2, band interpolation and Boltzmann transport (19 atoms, 9 bands, 498 irreducible k-points): 15 s on 4 vCPUs (Intel Xeon).", "Together these used 27 vCPU-minutes."]}}